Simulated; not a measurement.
{"formula": "BaLaAuSeS2", "space_group": "Cmcm", "property": "band gap", "method": {"name": "HSE06, without phonons or spin–orbit coupling, but for the values that name the coupling", "program": "dft", "known_error": "In our tests on 150 semiconductors to which it gave 1 to 4 eV, HSE06 missed the measured gap by 0.3 eV on average, and was up to about 1 eV too narrow in ionic ones."}, "notes": ["HSE06's band edges were sought on its k-mesh, at points where the ground state's bands lie at or near their edges, and where its own levels pointed to a narrower gap. So a place that symmetry doesn't fix is usually taken from those bands, and is only rough.", "The change that spin–orbit coupling makes to the gap is from HSE06 made self-consistent with it.", "Coordinates of k are in the reciprocal axes of the conventional cell."], "values": {"band_gap_eV": 2.43, "gap_type": "indirect", "valence_top_at": "Γ", "conduction_bottom_at": "zone-boundary point k = (0, 1, 0)", "least_direct_gap_eV": 2.55, "least_direct_gap_at": "near k = (0, 0.67, 0)", "band_gap_with_spin_orbit_eV": 2.4, "least_direct_gap_with_spin_orbit_eV": 2.52}, "structure": {"cell": {"a": 4.231, "b": 13.939, "c": 10.941}, "sites": [["Ba", "4c", 0, 0.2414, 0.25], ["La", "4a", 0, 0, 0], ["Au", "4c", 0, 0.5334, 0.25], ["Se", "4c", 0, 0.9139, 0.25], ["S", "8f", 0, 0.3636, 0.5637]], "relaxed_in": "r²SCAN+rVV10", "starting_structure": "a calculated one from the Open Quantum Materials Database"}, "ground_state": {"method": "r²SCAN+rVV10", "program": "dft", "energy_above_hull_meV_per_atom": 44, "band_gap_eV": 1.96, "band_gap_with_spin_orbit_eV": 1.94, "magnetic_order": "none"}, "run_times": {"this_property": ["HSE06 single point with band energies, 2 runs (12 atoms): 13 s (12 k-points, bands at 1 k-point) and 89 s (48 k-points, bands at 2 k-points) on 16 vCPUs.", "HSE06+SOC single point with band energies (12 atoms, 12 k-points, bands at 1 k-point): 92 s on 16 vCPUs (AMD EPYC).", "Together these used 52 vCPU-minutes."]}}